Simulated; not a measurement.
{"title": "Co-reactant's ligand exchange, on α-cristobalite SiO₂(101) with 4.9 single silanols per nm²: first Cu(dmap)₂ binds at O–H and loses dmap as Hdmap; and in this step H₂O replaces the grafted group's dmap with OH, releasing Hdmap", "sort": "co-reactant's ligand exchange", "process": "Steps of this sort occur in a co-reactant's half-cycle of atomic layer deposition. These molecules and this surface are one of many combinations that were calculated for comparison, and need not be a working process.", "equation": "O–Cu(dmap)* + H₂O → O–Cu(OH)* + Hdmap", "notation": "A star marks what is bound to the surface. The atoms before a grafted atom count the surface's hydrogens that its ligands have taken, and it may be bonded to more. dmap is 1-dimethylamino-2-propoxo.", "surface": "α-cristobalite SiO₂(101) with 4.9 single silanols per nm², carrying the product of O–H* + Cu(dmap)₂ → O–Cu(dmap)* + Hdmap. Its Cu atom is bonded to one O and one OH of the face's own", "molecules": ["Cu(dmap)₂, bis(1-dimethylamino-2-propoxo)copper", "H₂O, water", "Hdmap, 1-dimethylamino-2-propanol"], "series": [{"series": "on α-cristobalite SiO₂(101) with 4.9 single silanols per nm²: first M(dmap)₂ binds at O–H and loses dmap as Hdmap; and in this step H₂O replaces the grafted group's dmap with OH, releasing Hdmap", "what_changes": "the central atom M", "here": "Cu"}, {"series": "on α-cristobalite SiO₂(101) with 4.9 single silanols per nm²: first CuL₂ binds at O–H and loses L as HL; and in this step H₂O replaces the grafted group's L with OH, releasing HL", "what_changes": "the ligand L", "here": "dmap"}, {"series": "on α-cristobalite SiO₂(101) with 4.9 single silanols per nm²: first Cu(dmap)₂ binds at O–H and loses dmap as Hdmap; and in this step HY replaces the grafted group's dmap with Y, releasing Hdmap", "what_changes": "the molecule HY", "here": "H₂O"}, {"series": "on α-cristobalite SiO₂(101) with 4.9 single silanols per nm²: first Cu(dmap)₂ binds at O–H and loses dmap as Hdmap; and in this step H₂O replaces the grafted group's dmap with OH, releasing Hdmap, with or without a helper, whose own adsorption counts in energies from the gas", "what_changes": "the helping molecule", "here": "none"}], "method": {"slab": "The slab was cut from the bulk crystal, with two sheets of tetrahedra. Its lowest layers are held at the bulk's places, and their cut bonds are capped with H. Its top was annealed with the learned potential PET-MAD-S 1.6, and r²SCAN+rVV10 then chose among several forms. The cell has r²SCAN+rVV10's own lattice constants. For this record DFT relaxed all but the 40 held atoms of the slab's 131 (CuSi₃₂C₅H₂₇NO₆₅), in a periodic cell of 12.86 by 12.86 Å at 99° (1.63 nm²) that is 25 Å high.", "dft": "Plane-wave PAW DFT in our DFT code, with a cutoff of 540 eV (around which the plane waves fade out), the Γ point alone, Gaussian smearing of 0.01 eV and a dipole correction. Each gas is one molecule in a box, at the same cutoff. Structures were converged on r²SCAN+rVV10's own forces, to 0.03 eV/Å unless a doubt says otherwise, by our optimiser, in which a learned potential only chooses the next point. Each energy is then a single point with a search for lower electronic states, magnetic ones included. The values in HSE06-D3(BJ), rev-vdW-DF2 and RPBE are such single points on r²SCAN+rVV10's structures, and not those methods' own minima or saddles. RPBE has no dispersion term, so can put a state that dispersion binds, as it does a large adsorbed molecule, far too high.", "search": "Paths were searched with the potential PET-MAD (PET-MAD-S 1.6, learned from r²SCAN without spin), with D3(BJ) added. From 3 choices of reacting atoms it relaxed 201 poses with the bonds half made, tried to climb from 18 of them to saddles, and drove the bonds from 20 other starts, and found 27 paths, repeats included. The choices were of these sorts: at the grafted Cu, with the molecule's hydrogen going straight to the dmap; at the grafted Cu, with the molecule's proton passed on by an OH bonded to one Si; at the grafted Cu, with the molecule's proton passed on by an OH bonded to one Cu and one Si. A second learned potential made 140 further searches for saddles and relaxed 200 poses of the adsorbed gas. 3 of the lowest paths were then tried in DFT. The record gives one that runs downhill from the gas if there is one, and otherwise the lowest, preferring those without side reactions. Each saddle has a negative curvature in DFT, and was followed down on both sides. A lower path, or another reaction altogether, may exist. Any barrier between the gas and the path's start wasn't searched for in DFT.", "clusters": "A value “on a cluster” is the slab's in HSE06-D3(BJ), plus the named method's less HSE06-D3(BJ)'s on C5H19CuNO4Si, which is cut from each structure around the reacting atoms, with H on its 4 cut bonds. A gas is its own cluster. Those runs are our DFT code's, all-electron and scalar-relativistic, with the functionals in x2c-TZVPPall with added diffuse functions, and with no counterpoise correction. CCSD(T) is on restricted Hartree–Fock orbitals, with a frozen core and frozen natural orbitals, in x2c-TZVPPall, and MP2 adds the step to x2c-QZVPPall with diffuse functions, without extrapolating. Whatever the cluster leaves out, such as most of a molecule's binding by dispersion, stays the hybrid's. As a test of the cut, the change from r²SCAN+rVV10 to HSE06-D3(BJ) in the barrier differs by 0.03 eV between cluster and slab, or 3% of that value.", "zero_point_terms": "They are harmonic, from the vibrations of 20 atoms at and around the reacting bonds, with all the others held. Each is for r²SCAN+rVV10's own states, and needn't suit a method whose value is between others. None is given for a value whose free molecule isn't wholly among those atoms.", "warnings": "The optimiser's points go through the program's interface for dynamics, which can warn of a trajectory's energy whenever the search jumps to an unrelated structure. A real change of electronic state at a given structure shows against its single point, and is then listed as a doubt."}, "known_errors": ["This sort of step missed our check against measurements. Against 4 measured apparent activation energies, of silanes with silica's OH and of water with Al–CH₃, with zero-point terms added, r²SCAN+rVV10 was off by 0.27 eV on average (31% of their mean size), and too low in 2. On the same structures the error was 0.26 eV (30%) in HSE06-D3(BJ), 0.28 eV (33%) in rev-vdW-DF2, 0.48 eV (56%) in RPBE. Of 5 differences over 0.3 eV between those cases, r²SCAN+rVV10 had the right sign in 3, and was off by 0.45 eV (55%) on average. One reference was measured in supercritical CO₂, and one is our slope through two measured rates. No barrier of a metal precursor, or on a nitride, was checked. As a rough test of energies, one molecule's ligand exchanges in r²SCAN+rVV10 released this share of a whole cycle's measured heat, which includes the film's condensation: 72% for Al₂O₃.", "In 97 random steps of this kind, searched with one potential, a second search with twice the tries found a path more than 0.1 eV lower, or one with no barrier, in 16, where barriers averaged 0.9 eV. Three slower ones hadn't ended, and neither search can find a mechanism that wasn't among its routes.", "On our structures, mostly of non-metals, VASP's single points repeated 133 of r²SCAN+rVV10's barriers to 0.008 eV on average (1% of their mean size), and 159 reaction energies to 0.012 eV (1%). A finer k-mesh moved such values by under 0.01 eV on average (under 1%), and by 0.17 eV at most.", "Energies are electronic ones, extrapolated to no smearing, with no zero-point, thermal or entropy terms and no spin–orbit coupling. They hold for this slab and coverage, and the slab's size wasn't varied for this case."], "reacting_bonds": {"site_and_mechanism": "at the grafted Cu, with the molecule's hydrogen going straight to the dmap", "bonds_to_form": ["H133–O113", "Cu112–O132"], "bonds_to_break": ["O132–H133"], "bonds_free_to_break_or_stay": ["Cu112–O113", "Cu112–N117"]}, "outcome": "One saddle was found on the path. The path's largest rise is from the adsorbed complex to the products apart.", "values": [{"quantity": "barrier"}, {"quantity": "saddle's energy from the gas"}, {"quantity": "reverse barrier"}, {"quantity": "largest rise", "definition": "Each method's own largest rise from one state to a later one, between the reactants and the products, among the states that it calculated. In r²SCAN+rVV10 it's from the adsorbed complex to the products apart.", "eV": {"r²SCAN+rVV10": 2.18, "CCSD(T) on a cluster": null, "HSE06-D3(BJ)": 2.09, "rev-vdW-DF2": 2.03, "RPBE": 0.96, "ωB97M-V on a cluster": 2.12}, "agreement": "The slab's 3 methods with dispersion span 0.15 eV, or 7% of r²SCAN+rVV10's value."}, {"quantity": "adsorption energy", "definition": "The energy of the adsorbed complex less that of the reactants apart. It's negative where the gas binds, before it reacts. Only places near the reacting sites were searched.", "eV": {"r²SCAN+rVV10": -0.74, "CCSD(T) on a cluster": -0.71, "HSE06-D3(BJ)": -0.72, "rev-vdW-DF2": -0.7, "RPBE": -0.38, "ωB97M-V on a cluster": -0.72}, "agreement": "The slab's 3 methods with dispersion agree on the sign, and span 0.04 eV, or 5% of r²SCAN+rVV10's value. RPBE, without dispersion, has the same sign as r²SCAN+rVV10.", "zero_point_term_to_add_eV": {"r²SCAN+rVV10": 0.13}}, {"quantity": "reaction energy", "definition": "The energy of the products apart less that of the reactants apart. It's negative where the step releases energy. The surface after was relaxed from this path's end, and may not be in its lowest form.", "eV": {"r²SCAN+rVV10": 1.44, "CCSD(T) on a cluster": null, "HSE06-D3(BJ)": 1.37, "rev-vdW-DF2": 1.33, "RPBE": 0.58, "ωB97M-V on a cluster": 1.41}, "agreement": "The slab's 3 methods with dispersion agree on the sign, and span 0.11 eV, or 8% of r²SCAN+rVV10's value. RPBE, without dispersion, has the same sign as r²SCAN+rVV10."}, {"quantity": "reaction energy before anything leaves", "definition": "The energy of the path's end less that of the reactants apart.", "eV": {"r²SCAN+rVV10": -0.12, "CCSD(T) on a cluster": -0.03, "HSE06-D3(BJ)": -0.12, "rev-vdW-DF2": -0.16, "RPBE": 0.04, "ωB97M-V on a cluster": -0.09}, "agreement": "The slab's 3 methods with dispersion agree on the sign, and span 0.04 eV, or 33% of r²SCAN+rVV10's value. RPBE, without dispersion, has the opposite sign to r²SCAN+rVV10.", "zero_point_term_to_add_eV": {"r²SCAN+rVV10": 0.12}}, {"quantity": "desorption energy of what leaves", "definition": "The energy of the products apart less that of the path's end. It includes the surface's relaxation afterwards, and no barrier to it was searched for.", "eV": {"r²SCAN+rVV10": 1.55, "CCSD(T) on a cluster": null, "HSE06-D3(BJ)": 1.48, "rev-vdW-DF2": 1.49, "RPBE": 0.54, "ωB97M-V on a cluster": 1.49}, "agreement": "The slab's 3 methods with dispersion agree on the sign, and span 0.07 eV, or 5% of r²SCAN+rVV10's value. RPBE, without dispersion, has the same sign as r²SCAN+rVV10."}], "notes": ["The path was built on another form of the surface, to which the potential relaxed it. In DFT that lies 0.05 eV below the prepared one, whose place it takes as the reference.", "A separate search over sites and conformers found no product of this equation alone that lies more than 0.05 eV below this path's.", "CCSD(T) on a cluster gave no energy for the surface after the step. Its largest single excitations are too strong for one reference to be trusted."], "states": {"about": "All of these are r²SCAN+rVV10's, unless a key names another method. An atom's number is its place in the cell, and a bonded neighbour is any atom within about 1.3 times the sum of the covalent radii, which at a saddle can be a mere contact. Energies count from the surface before the step, with any arriving gas far away. An imaginary wavenumber is from DFT's curvature along a direction that the optimiser's model gave, so its size is a lower limit. Stiff vibrations are the harmonic ones above 1300 cm⁻¹, of the atoms around the reacting bonds alone. Atoms' moments are Hirshfeld's. A slab's gap and edges are those of the whole thin slab at its k-points, surface states and underside included, so they aren't the material's own. Where a molecule has no bound empty level, its LUMO is a state of its box. The dipole is the whole cell's, and is positive where its positive end is on top.", "in_order": [{"state": "the surface before the step", "is": "a minimum", "lengths_Å": {"Cu112–O113": 1.87, "Cu112–N117": 2.04}, "bonded_neighbours_Å": {"Cu112": "O98 1.85, O113 1.87, O106 2.23, N117 2.04", "O113": "C114 1.42, Cu112 1.87", "N117": "C119 1.47, C118 1.47, C116 1.48, Cu112 2.04"}, "bader_charges_e": {"Cu112": 1.14, "O113": -1.16, "N117": -1.03}, "moments_muB": {"cell": 1.0, "Cu112": 0.63, "N117": 0.14}, "gap_eV": {"r²SCAN+rVV10": 1.87, "HSE06-D3(BJ)": 3.94}, "band_edges_from_the_vacuum_eV": {"r²SCAN+rVV10": {"highest_filled": -5.64, "lowest_empty": -3.77}, "HSE06-D3(BJ)": {"highest_filled": -6.75, "lowest_empty": -2.81}}, "dipole_e_Å": 0.78}, {"state": "the arriving gas", "is": "a molecule of H₂O", "lengths_Å": {"O132–H133": 0.96}, "stiff_vibrations_per_cm": [1642, 3811, 3913], "bonded_neighbours_Å": {"O132": "H133 0.96, H134 0.96", "H133": "O132 0.96"}, "bader_charges_e": {"O132": -1.13, "H133": 0.57}, "homo_lumo_gap_eV": {"r²SCAN+rVV10": 7.22, "HSE06-D3(BJ)": 7.97}}, {"state": "the adsorbed complex", "is": "a minimum off the path, the lowest that was found with the gas whole, which may lie at another site", "energy_eV": -0.74, "lengths_Å": {"O132–H133": 0.98, "O132–H111": 1.63, "H133–O100": 1.82}, "bonded_neighbours_Å": {"O100": "H104 1.01, Si76 1.61", "H111": "O108 1.00", "O132": "H134 0.97, H133 0.98", "H133": "O132 0.98"}, "bader_charges_e": {"O100": -1.52, "H111": 0.66, "O132": -1.23, "H133": 0.62, "sum over the atoms from the gas": 0.01}, "moments_muB": {"cell": 1.0, "Cu112": 0.63, "N117": 0.14}, "gap_eV": {"r²SCAN+rVV10": 1.85, "HSE06-D3(BJ)": 3.9}, "dipole_e_Å": 0.64}, {"state": "the path's start", "is": "a minimum", "energy_eV": -0.49, "lengths_Å": {"H133–O113": 2.49, "Cu112–O132": 2.14, "O132–H133": 0.97, "Cu112–O113": 1.87, "Cu112–N117": 2.02}, "other_bonds_since_the_reactants": "O106–Cu112 parted"}, {"state": "the saddle", "is": "a saddle", "energy_eV": 0.2, "lengths_Å": {"H133–O113": 1.41, "Cu112–O132": 1.99, "O132–H133": 1.07, "Cu112–O113": 2.31, "Cu112–N117": 2.01}, "angles_deg": {"O132–H133–O113": 151, "Cu112–O113–H133": 62, "H133–O132–Cu112": 79, "O113–Cu112–O132": 67, "N117–Cu112–O132": 100}, "imaginary_wavenumber_per_cm": 215, "bonded_neighbours_Å": {"Cu112": "O98 1.80, O132 1.99, N117 2.01", "O113": "C114 1.41", "N117": "C118 1.47, C119 1.48, C116 1.49, Cu112 2.01", "O132": "H134 0.97, H133 1.07, Cu112 1.99", "H133": "O132 1.07"}, "bader_charges_e": {"Cu112": 1.14, "O113": -1.22, "N117": -1.03, "O132": -1.21, "H133": 0.63}, "moments_muB": {"cell": 1.0, "Cu112": 0.65, "N117": 0.14}, "gap_eV": {"r²SCAN+rVV10": 1.06, "HSE06-D3(BJ)": 3.17}, "dipole_e_Å": 0.7, "other_bonds_since_the_reactants": "O106–Cu112 parted"}, {"state": "the path's end", "is": "a minimum", "energy_eV": -0.12, "lengths_Å": {"H133–O113": 1.01, "Cu112–O132": 1.83, "O132–H133": 1.56, "Cu112–O113": 3.1, "Cu112–N117": 2.04}, "bonded_neighbours_Å": {"Cu112": "O98 1.80, O132 1.83, N117 2.04", "O113": "H133 1.01, C114 1.42", "N117": "C118 1.47, C119 1.48, C116 1.49, Cu112 2.04", "O132": "H134 0.96, Cu112 1.83", "H133": "O113 1.01"}, "bader_charges_e": {"Cu112": 1.1, "O113": -1.22, "N117": -1.02, "O132": -1.18, "H133": 0.64}, "moments_muB": {"cell": 1.0, "Cu112": 0.64, "N117": 0.14}, "gap_eV": {"r²SCAN+rVV10": 1.72, "HSE06-D3(BJ)": 3.71}, "dipole_e_Å": 0.55, "other_bonds_since_the_reactants": "O106–Cu112 parted"}, {"state": "the surface after the step", "is": "a minimum", "lengths_Å": {"Cu112–O132": 1.82}, "stiff_vibrations_per_cm": [3827], "bonded_neighbours_Å": {"Cu112": "O98 1.78, O132 1.82, O106 2.01", "O132": "H134 0.96, Cu112 1.82"}, "bader_charges_e": {"Cu112": 1.18, "O132": -1.17}, "moments_muB": {"cell": 1.0, "Cu112": 0.68, "O98": 0.13}, "gap_eV": {"r²SCAN+rVV10": 1.46, "HSE06-D3(BJ)": 3.73}, "band_edges_from_the_vacuum_eV": {"r²SCAN+rVV10": {"highest_filled": -7.13, "lowest_empty": -5.67}, "HSE06-D3(BJ)": {"highest_filled": -8.35, "lowest_empty": -4.62}}, "dipole_e_Å": 0.11}, {"state": "the leaving gas", "is": "a molecule of C₅H₁₃NO", "lengths_Å": {"H133–O113": 0.97}, "bonded_neighbours_Å": {"O113": "H133 0.97, C114 1.42", "N117": "C118 1.45, C119 1.45, C116 1.46", "H133": "O113 0.97"}, "bader_charges_e": {"O113": -1.14, "N117": -1.05, "H133": 0.57}, "homo_lumo_gap_eV": {"r²SCAN+rVV10": 5.38, "HSE06-D3(BJ)": 5.8}}]}, "structures": {"about": "Positions in Å of the reacting groups and the atoms that hold them, with the vacuum along +z. The slab is periodic in its plane, so two bonded atoms may be printed a cell apart. The minima and saddles are r²SCAN+rVV10's.", "the path's start": "O98 1.50 11.19 13.91; Cu112 0.17 11.74 15.07; O113 -1.31 12.69 15.69; C114 -2.22 11.91 16.45; C115 -3.65 12.37 16.22; C116 -2.06 10.45 16.07; N117 -0.63 10.09 15.92; C118 0.05 10.00 17.22; C119 -0.46 8.83 15.18; H120 -1.98 12.04 17.52; H121 -3.76 13.43 16.47; H122 -3.92 12.24 15.17; H123 -4.35 11.80 16.82; H124 -2.53 10.28 15.10; H125 -2.54 9.78 16.80; H126 -0.37 9.17 17.81; H127 -0.07 10.93 17.78; H128 1.11 9.81 17.06; H129 -0.96 8.91 14.22; H130 0.60 8.65 15.02; H131 -0.89 8.00 15.75; O132 1.46 13.09 16.11; H133 0.82 13.52 16.68; H134 1.62 13.76 15.41", "the saddle": "O98 1.60 11.26 13.85; Cu112 0.71 11.96 15.23; O113 -1.34 12.99 15.58; C114 -2.17 12.06 16.24; C115 -3.62 12.19 15.80; C116 -1.69 10.64 15.95; N117 -0.23 10.45 16.17; C118 0.12 10.48 17.60; C119 0.18 9.15 15.58; H120 -2.12 12.24 17.33; H121 -3.99 13.19 16.01; H122 -3.71 12.00 14.73; H123 -4.26 11.47 16.32; H124 -1.88 10.42 14.90; H125 -2.23 9.90 16.54; H126 -0.41 9.67 18.12; H127 -0.16 11.43 18.04; H128 1.19 10.34 17.71; H129 -0.11 9.12 14.54; H130 1.26 9.04 15.66; H131 -0.31 8.33 16.12; O132 0.76 13.30 16.70; H133 -0.26 13.40 16.38; H134 1.22 14.08 16.34", "the path's end": "O98 1.60 11.22 13.87; Cu112 0.77 11.93 15.30; O113 -1.97 13.18 16.01; C114 -2.55 11.96 16.45; C115 -4.00 11.96 16.02; C116 -1.87 10.74 15.85; N117 -0.43 10.51 16.14; C118 -0.16 10.47 17.59; C119 -0.05 9.22 15.53; H120 -2.49 11.93 17.55; H121 -4.51 12.83 16.43; H122 -4.08 12.00 14.93; H123 -4.52 11.06 16.36; H124 -1.98 10.77 14.77; H125 -2.41 9.85 16.20; H126 -0.81 9.71 18.06; H127 -0.33 11.44 18.04; H128 0.88 10.19 17.75; H129 -0.32 9.22 14.48; H130 1.03 9.07 15.62; H131 -0.58 8.41 16.04; O132 0.51 13.14 16.64; H133 -1.02 13.26 16.35; H134 0.97 13.95 16.40"}, "run_times": ["search for the lowest product with the learned potential PET-MAD and D3(BJ), 2 runs (134 to 151 atoms): 545 to 1,385 s each on 16 vCPUs (AMD EPYC).", "first guesses at the step's saddles with the learned potential PET-MAD and D3(BJ), 2 runs (134 to 151 atoms): 317 to 651 s each on 16 vCPUs (AMD EPYC, Intel Xeon).", "relaxations with a learned potential, and not DFT, 3 runs (114 to 134 atoms): 24 to 38 s each on one shared H100.", "checks of the proposed structures with the learned potential PET-MAD and D3(BJ), 3 runs (134 to 151 atoms): 184 to 412 s each on 8 vCPUs (AMD EPYC, Intel Xeon).", "r²SCAN+rVV10 relaxation in our DFT code, with the learned potential PET-MAD choosing the steps, 17 runs (112 to 134 atoms): 32 to 862 s each on 16 vCPUs (AMD EPYC, Intel Xeon).", "r²SCAN+rVV10 single point in our DFT code, with a search for lower electronic states, 20 runs (112 to 134 atoms): 43 to 379 s each on 16 vCPUs (AMD EPYC, Intel Xeon, Intel Xeon 6975P-C).", "r²SCAN+rVV10 relaxation of a molecule in our DFT code, with the learned potential PET-MAD choosing the steps (39 atoms): 295 s on 16 vCPUs (Intel Xeon).", "r²SCAN+rVV10 single point of a molecule in our DFT code, with a search for lower electronic states (39 atoms): 140 s on 16 vCPUs (Intel Xeon).", "search for the step's paths with the learned potential PET-MAD and D3(BJ) (134 atoms): 3,610 s on 16 vCPUs (AMD EPYC).", "searches for saddles and their ends with a learned potential, and not DFT, 3 runs (134 atoms): 8 to 151 s each on one shared H100.", "turning groups about their bonds, with no energies: 3 s on 4 vCPUs (AMD EPYC).", "r²SCAN+rVV10 relaxation of a molecule in our DFT code, with the learned potential PET-MAD choosing the steps, 3 runs (3 to 20 atoms): 12 to 142 s each on 8 vCPUs (AMD EPYC, Intel Xeon).", "r²SCAN+rVV10 single point of a molecule in our DFT code, with a search for lower electronic states, 3 runs (3 to 20 atoms): 15 to 66 s each on 8 vCPUs (AMD EPYC, AMD EPYC 9755, Intel Xeon).", "r²SCAN+rVV10 search for saddles and their ends in our DFT code, with the learned potential PET-MAD choosing the steps (134 atoms): 5,023 s on 16 vCPUs (Intel Xeon).", "rev-vdW-DF2 single point of a molecule in our DFT code, with a search for lower electronic states, 2 runs (3 to 20 atoms): 11 to 47 s each on 8 vCPUs (AMD EPYC, Intel Xeon).", "RPBE single point of a molecule in our DFT code, with a search for lower electronic states, 2 runs (3 to 20 atoms): 6 to 23 s each on 8 vCPUs (AMD EPYC, Intel Xeon).", "HSE06-D3(BJ) single point of a molecule in our DFT code, with a search for lower electronic states, 2 runs (3 to 20 atoms): 12 to 52 s each on 8 vCPUs (AMD EPYC, AMD EPYC 9755).", "rev-vdW-DF2 single point in our DFT code, with a search for lower electronic states (131 atoms): 369 s on 16 vCPUs (Intel Xeon).", "RPBE single point in our DFT code, with a search for lower electronic states (131 atoms): 63 s on 16 vCPUs (AMD EPYC).", "HSE06-D3(BJ) single point in our DFT code, with a search for lower electronic states (131 atoms): 15 s on one H100.", "rev-vdW-DF2 single points on 4 structures in our DFT code, with a search for lower electronic states (134 atoms): 310 s on 16 vCPUs (AMD EPYC).", "RPBE single points on 4 structures in our DFT code, with a search for lower electronic states (134 atoms): 196 s on 16 vCPUs (AMD EPYC).", "HSE06-D3(BJ) single points on 4 structures in our DFT code, with a search for lower electronic states (134 atoms): 61 s on one H100.", "r²SCAN+rVV10 force constants by finite differences in our DFT code, 5 runs (114 to 134 atoms): 1,110 to 5,624 s each on 16 vCPUs (AMD EPYC 9755, Intel Xeon).", "r²SCAN+rVV10 force constants by finite differences in our DFT code, 2 runs (3 to 20 atoms): 35 to 827 s each on 8 vCPUs (AMD EPYC, Intel Xeon).", "single points of a molecule or a capped cluster in HSE06-D3(BJ), ωB97M-V, r²SCAN+rVV10, in a triple-zeta basis, in our DFT code, 7 runs (3 to 31 atoms): 4 to 216 s each on 8 vCPUs (AMD EPYC, Intel Xeon).", "CCSD(T) of a molecule or a capped cluster in a triple-zeta basis, with MP2 in a quadruple-zeta one, in our DFT code, 4 runs (28 to 31 atoms): 866 to 3,532 s each on 32 vCPUs (AMD EPYC, Intel Xeon).", "CCSD(T) of a molecule or a capped cluster in a triple-zeta basis, with MP2 in a quadruple-zeta one, in our DFT code (3 atoms): 4 s on 8 vCPUs (AMD EPYC).", "CCSD(T) of a molecule or a capped cluster in a triple-zeta basis, with MP2 in a quadruple-zeta one, in our DFT code, 2 runs (11 to 20 atoms): 80 to 115 s each on 16 vCPUs (AMD EPYC, AMD EPYC 9755)."]}